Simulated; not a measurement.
{"formula": "ZnS", "space_group": "P6_3mc", "property": "phonon-limited carrier mobility", "of": {"carriers": "electrons"}, "method": {"name": "Iterated Boltzmann equation with all phonons and electron–phonon matrix elements in PBEsol at the structure given, dipoles and quadrupoles included, on bands that our own script fitted to HSE06's, without spin–orbit coupling", "program": "ABINIT 10.8.3, and our DFT code for HSE06's bands", "known_error": "It leaves out defects, dopants and two-phonon scattering, and in our tests on ten mobilities it gave 0.7 to 3.2 times the measured value, and typically 1.7 times."}, "notes": ["The conductivity mass is the harmonic mean over three axes.", "Values without an axis are means over directions.", "The acoustic phonons' share is that of the resistivity's mean over directions, on the coarser mesh of wavevectors.", "The remaining notes are on the crystal's structure and ground state.", "The gap in r²SCAN is typically 20 to 30% too narrow, by our tests."], "values": {"drift_mobility_300K_cm2_per_V_s": 460, "drift_mobility_by_axis_300K_cm2_per_V_s": {"a": 460, "c": 480}, "weighted_mobility_300K_cm2_per_V_s": 42, "diffusion_coefficient_300K_cm2_per_s": 12, "momentum_relaxation_time_300K_fs": 56, "acoustic_branches_share_of_resistance_to_nearest_5_percent": 0, "conductivity_mass_300K_in_electron_masses": 0.21, "conductivity_mass_by_axis_300K_in_electron_masses": {"a": 0.22, "c": 0.19}, "density_of_states_mass_of_all_valleys_300K_in_electron_masses": 0.2, "effective_density_of_states_300K_1e19_per_cm3": 0.23, "modelled_seebeck_coefficient_at_1e18_per_cm3_300K_microvolt_per_K": -240, "modelled_highest_power_factor_300K_microwatt_per_cm_K2": 4.6, "electronic_permittivity": 5.2, "static_permittivity": 8.3, "highest_phonon_energy_meV": 43}, "structure": {"cell": {"a": 3.806, "c": 6.245}, "sites": [["Zn", "2b", "1/3", "2/3", 0], ["S", "2b", "1/3", "2/3", 0.3743]], "relaxed_in": "r²SCAN", "starting_structure": "a measured one from the Crystallography Open Database"}, "measured": ["The measured electron mass is 0.28 mₑ, along the c axis (quoted by Karazhanov et al., arXiv:cond-mat/0608107, 2006)."], "ground_state": {"method": "r²SCAN", "program": "our DFT code", "energy_above_hull_meV_per_atom": 0, "magnetic_order": "none"}, "notes_on_the_results": {"notes": ["The electrons lie in one valley at Γ.", "The permittivities are PBEsol's, with its gap widened by 1.37 eV, as much as HSE06 widens it between PBEsol's edges. 1/ε∞ − 1/ε₀, together with the polar phonons' energy, sets how strongly those of long wavelength scatter. At shorter wavelengths the scattering keeps more of PBEsol's own screening.", "The Seebeck coefficient and the power factor are from a model with these carriers alone, in which the conductivity is a power of the energy, fitted to the Boltzmann equation's solution. The power factor is the highest within the doping that the model covers, at about 3 × 10¹⁸ per cm³. The model leaves out scattering by dopants, screening by their carriers, and phonon drag. In our tests on 19 samples of seven crystals, within the doping that it covers, it gave 0.3 to 1.4 times the measured Seebeck coefficients, and typically 0.8 times. It gave 1.2 to 6 times four measured power factors. Whether a crystal with so wide a gap can be doped that far isn't calculated.", "With PBEsol's own bands (conductivity mass 0.18 mₑ) and electronic permittivity (6.1), the mobility would be about 1.5 times as high. With a third as many wavevectors for the carriers, the mobility is 3% higher. That is for the mean. The coarser mesh gives 490 in the basal plane and 460 along c."]}, "run_times": {"this_property": ["ABINIT, PBEsol search for band valleys with its ground state (4 atoms): 86 s on 32 vCPUs (AMD EPYC).", "ABINIT, PBEsol DFPT electron–phonon coupling with its ground state and iterative Boltzmann mobilities (4 atoms, 48-point q-mesh, k-meshes up to 112×112×62 near the band edge): 18 min on 60 vCPUs (Intel Xeon)."]}}